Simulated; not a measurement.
{"formula": "Pt3AuZn2", "space_group": "P4/mmm", "property": "relaxed structure and formation energy", "method": {"name": "r²SCAN", "program": "our DFT code", "known_error": "On alloys and other crystals with few anions or none in our tests, it missed measured formation enthalpies by 0.05 eV per atom and volumes by 1.5% on average. Its competing phases and elements may have used any of our builds. Put on one zero, their energies agreed within 0.13 meV per atom in nine of ten, but about one magnetic run in fifty ended in another state."}, "notes": ["A learned potential took the relaxation's first steps, and DFT finished it. No distortion of lower symmetry was looked for, except any that an order of spins or orbitals brings, so the crystal may be unstable against one.", "The values with spin–orbit coupling rest on a further run, with no atom moved. All the others leave it out. In our tests on six compounds, our DFT code and VASP differed by 0.01 eV per atom on average in the coupling's effect on the formation energy.", "The hull is built from a list of measured and predicted phases of these elements, in the same method. Most of those were relaxed by a learned potential and then loosely by DFT, which in a few left the potential's cell as it was.", "In our tests the cohesive energies of 22 transition metals missed by 0.4 eV per atom on average, and a compound carries its elements' errors in proportion.", "The states at the Fermi level are averaged over about 0.1 eV.", "A label such as Pt1 counts that element's sites, in the structure's order.", "The formation energy is relative to fcc Pt, fcc Au and hcp Zn.", "Our list of phases has no other structure of this formula, so none was compared."], "structure": {"cell": {"a": 2.861, "c": 10.914}, "sites": [["Pt", "1a", 0, 0, 0], ["Pt", "2g", 0, 0, 0.312], ["Au", "1d", 0.5, 0.5, 0.5], ["Zn", "2h", 0.5, 0.5, 0.1592]], "relaxed_in": "r²SCAN", "before_relaxation": {"source": "a calculated one from the Alexandria database", "space_group": "P4/mmm", "cell": {"a": 2.889, "c": 11.022}, "sites": [["Pt", "1a", 0, 0, 0], ["Pt", "2g", 0, 0, 0.3133], ["Au", "1d", 0.5, 0.5, 0.5], ["Zn", "2h", 0.5, 0.5, 0.1593]]}}, "values": {"formation_energy_eV_per_atom": -0.417, "energy_above_hull_meV_per_atom": 21, "cohesive_energy_eV_per_atom": 4.32, "band_gap_eV": 0.0, "states_at_fermi_level_per_eV_per_atom": 0.3, "unenhanced_sommerfeld_coefficient_mJ_per_K2_per_mol_of_atoms": 0.71, "density_g_per_cm3": 16.97, "volume_Å3_per_atom": 14.89, "magnetic_order": "none", "formation_energy_with_spin_orbit_eV_per_atom": -0.39, "band_gap_with_spin_orbit_eV": 0.0, "states_at_fermi_level_with_spin_orbit_per_eV_per_atom": 0.32, "dimensions_of_bonding": 3, "is_polar": false, "nearest_neighbours_Å": {"Pt–Zn": 2.62, "Au–Au": 2.86}, "neighbours": {"Pt1": "8 Zn at 2.67 Å and 4 Pt at 2.86 Å [cuboctahedron]", "Pt2": "4 Zn at 2.62 Å, 4 Pt at 2.86 Å and 4 Au at 2.88 Å [cuboctahedron]", "Au": "4 Au at 2.86 Å and 8 Pt at 2.88 Å [cuboctahedron]", "Zn": "8 Pt (4 at 2.62 and 4 at 2.67 Å) and 4 Zn at 2.86 Å [cuboctahedron]"}, "shortest_distances_of_other_pairs_Å": {"Au–Zn": 3.72}, "lowest_mixture_of_other_formulas": [{"formula": "PtZn", "space_group": "P4/mmm", "share_of_atoms": 0.5, "formation_energy_eV_per_atom": -0.632, "structure_is_from": "the Materials Project"}, {"formula": "Pt3Zn", "space_group": "Pm-3m", "share_of_atoms": 0.333, "formation_energy_eV_per_atom": -0.364, "structure_is_from": "the Materials Project"}, {"formula": "Au", "share_of_atoms": 0.167}], "energy_above_that_mixture_meV_per_atom": 21}, "notes_on_the_results": {"notes": ["No lower state came from starting with parallel spins."]}, "run_times": {"relaxation_and_ground_state": ["The learned potential PET-MAD, first guess at the structure, which DFT may not use (6 atoms): 11 s on 4 vCPUs (Intel Xeon).", "Our DFT code, r²SCAN single point, 5 runs (6 atoms): from 6 s (392 k-points, light settings) to 12 s (392 k-points, spin-polarised, light settings) on 4 vCPUs (AMD EPYC), summing to 45 s.", "Our DFT code, r²SCAN relaxation (6 atoms, 400 k-points, 6 steps): 13 s on 4 vCPUs (AMD EPYC).", "Our DFT code, r²SCAN single point with band energies (6 atoms, 484 k-points, bands at 241 k-points): 20 s on 4 vCPUs (AMD EPYC).", "Our DFT code, r²SCAN single point with density of states (6 atoms, 200 k-points, 1,600-point k-mesh for the density of states): 13 s on 4 vCPUs (AMD EPYC).", "Our DFT code, r²SCAN+SOC single point with density of states (6 atoms, 200 k-points, 1,600-point k-mesh for the density of states): 19 s on 16 vCPUs (AMD EPYC).", "Together these used 12 vCPU-minutes."]}}